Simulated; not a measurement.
{"formula": "Pb2ZrTiO6", "space_group": "R3m", "property": "a dopant's or impurity's charge states, levels and formation energy", "of": {"defect": "Ge on Ti's site"}, "series": ["Guests on Ti's site in Pb2ZrTiO6 (R3m)", "Ge on Ti's site in different crystals"], "results": {"r²SCAN": {"method": {"name": "r²SCAN supercell at one k-point, searched from several starting structures in PBEsol, corrected for its size, and set against HSE06's band edges, with the energies of the states that are stable or nearly so from a larger supercell of 130 atoms", "program": "VASP 6.6.1 for the supercells and the alignment of the band edges, and our DFT code for the host's permittivities, gap in HSE06 and competing phases, with our own scripts for the search, the relaxations and the size correction", "known_error": "As it's run here, against 16 measured levels of s and p elements on a site (12 in Si or Ge), this method was 0.09 eV off on average, or 7% of the gap (34% at worst), where guessing mid-gap is 31% off. That passed our mark. It gave no value for 2 more. The tests of the method as it's run here weren't blind: the calculation, and our rules for which values count, were refined after results on those cases had been seen, though nothing was fitted to them. Formation energies were checked only for 8 interstitial 3d metals in Si, and were 0.43 eV (16%) from measured ones on average, and mostly too low.", "formation_energies": "They are VASP's, all raised by 0.12 eV, which is our DFT code's difference from it on single points at a charge of 0, each with its own elements. That is because VASP's PAW files here are lighter."}, "values": {"host_band_gap_in_HSE06_eV": 3.88, "stable_charges": [0], "further_charges_may_be_stable": true, "transition_levels": [], "formation_energy_with_fermi_level_at_valence_band_top_eV": {"0": 0.42}, "formation_energy_with_fermi_level_in_mid_gap_eV": 0.42, "growth_for_these_energies": {"favours_the_defect": "most", "chemical_potentials_from_elements_at_0_K_eV": {"Ge": -0.8, "Ti": -5.26}, "in_equilibrium_with": ["the phases into which the crystal would decompose, in its place", "solid PbO from the Materials Project", "solid Pb₃GeO₅ from the Materials Project", "solid PbTiO₃ from the Materials Project"]}}, "bader_charges": {"method": "Bader's partition of r²SCAN's density in our DFT code, on VASP's structures and spins, in units of e. They are usually much smaller than formal charges.", "by_the_cell's_charge": {"+2": {"guest": 2.56, "atom_that_it_replaces": 2.35, "nearest_neighbours": [{"element": "O", "count": 6, "mean_charge": -1.22, "in_the_perfect_crystal": -1.3}]}, "0": {"guest": 2.54, "atom_that_it_replaces": 2.35, "nearest_neighbours": [{"element": "O", "count": 6, "mean_charge": -1.33, "in_the_perfect_crystal": -1.3}]}, "−2": {"guest": 1.41, "atom_that_it_replaces": 2.35, "nearest_neighbours": [{"element": "O", "count": 6, "mean_charge": -1.31, "in_the_perfect_crystal": -1.3}]}}}, "second_code": {"method": "Our DFT code repeated the stable states in r²SCAN as single points on VASP's structures and spins, with its own PAW files and its own energies of the elements. It then searched each for a lower electronic state, with the spin free and the atoms held. The structures, the band edges, any change in a larger supercell and any hydrogen-like estimate are taken from the first calculation, so those aren't checked.", "formation_energy_from_the_elements_in_mid_gap": {"VASP_eV": 4.76, "dft_eV": 4.88, "difference_as_percent": 2.5}, "search_by_charge": {"+2": "It found no state more than 0.05 eV lower.", "0": "It found no state more than 0.05 eV lower.", "−2": "It found no state more than 0.05 eV lower."}}}, "HSE06": {"method": {"name": "HSE06 supercell at one k-point, with the atoms relaxed from where r²SCAN left them after a search in PBEsol, and also from where the other hybrid did, and corrected for its size, with r²SCAN's changes of energy in a larger supercell of 130 atoms", "program": "Our DFT code, after the semilocal runs in VASP 6.6.1, with our own scripts for the search, the relaxations and the size correction", "known_error": "As it's run here, against 18 measured levels of s and p elements on a site (13 in Si or Ge), this method was 0.08 eV off on average, or 9% of the gap (36% at worst), and mostly too high, where guessing mid-gap is 32% off. That passed our mark. The tests of the method as it's run here weren't blind: the calculation, and our rules for which values count, were refined after results on those cases had been seen, though nothing was fitted to them."}, "values": {"host_band_gap_eV": 3.92, "stable_charges": null, "transition_levels": [{"charges": "0/-2", "above_valence_band_eV": null, "below_conduction_band_eV": null}]}}, "DD-RSH-CAM": {"method": {"name": "DD-RSH-CAM supercell at one k-point, with the atoms relaxed from where r²SCAN left them after a search in PBEsol, and corrected for its size, with r²SCAN's changes of energy in a larger supercell of 130 atoms", "program": "Our DFT code, after the semilocal runs in VASP 6.6.1, with our own scripts for the search, the relaxations and the size correction", "known_error": "As it's run here, against 16 measured levels of s and p elements on a site (13 in Si or Ge), this method was 0.10 eV off on average, or 10% of the gap (42% at worst), and mostly too high, where guessing mid-gap is 31% off. That passed our mark. It gave no value for 2 more. The tests of the method as it's run here weren't blind: the calculation, and our rules for which values count, were refined after results on those cases had been seen, though nothing was fitted to them."}, "values": {"host_band_gap_eV": 4.42, "stable_charges": null, "transition_levels": [{"charges": "0/-2", "above_valence_band_eV": null, "below_conduction_band_eV": null}]}}}, "formation_energy_from_the_elements_in_mid_gap": {"about": "The guest comes from its element at 0 K, and any atom that it replaces returns to its own, so no compound limits their chemical potentials. The Fermi level is in the middle of HSE06's gap, and each method has its own lowest charge there. The elements have r²SCAN's structures and magnetic orders in each method, but for weak moments and moves worth under 0.05 eV, and any change that r²SCAN found in a larger supercell is added in each. Unless it's noted otherwise, the r²SCAN and rev-vdW-DF2 values are VASP's, shifted by our DFT code's difference from it on single points in r²SCAN. The HSE06 value comes from the same code and supercells as its levels, with no dispersion forces. The rev-vdW-DF2 value comes from single points in VASP on r²SCAN's structures and spins, at each charge within 0.5 eV of the lowest in r²SCAN. HSE06's and rev-vdW-DF2's formation energies haven't been checked against measurements. HSE06's value rests on elemental Ti, and a hybrid is poorly suited to a metal with partly filled d bands.", "r²SCAN": {"program": "VASP, shifted towards our DFT code", "charge": 0, "energy_eV": 4.88}, "HSE06": {"program": "our DFT code", "charge": 0, "energy_eV": 4.97, "by_charge_with_fermi_level_at_valence_band_top_eV": {"0": 4.97}}, "rev-vdW-DF2": {"program": "VASP, shifted towards our DFT code", "charge": 0, "energy_eV": 4.63}, "agreement": {"on_the_sign": "they agree", "spread_eV": 0.34, "spread_as_percent_of_the_mean_size": 7}}, "explaining_quantities": {"about": "These are for the first supercell, and the charges that came out stable, except those whose energy is only an estimate. Each functional relaxes from the last one's structure, and stops once it's predicted to gain under 8 meV more (16 in r²SCAN, after its first step), so distances may be a few hundredths of an Å off its own minimum, or still the last one's. One k-point can split bonds that should be equal, by as much as 6% for a soft centre in a narrow gap, and so a splitting of that size doesn't show a real distortion. A guest's move off its site may be false too. Orbitals are Kohn–Sham ones at the supercell's one k-point, which misses the band edges, and count from that functional's own valence-band top with no correction for the cell's charge, so they aren't transition levels. The nearest atoms needn't all be bonded.", "host_band_edges_on_r²SCAN's_structure_with_the_mean_potentials_aligned": {"r²SCAN": {"valence_band_top_eV": 0.0, "conduction_band_bottom_eV": 2.99}, "HSE06": {"valence_band_top_eV": -0.43, "conduction_band_bottom_eV": 3.45}}, "host_static_permittivity_in_r²SCAN_principal_values": [30.0, 177.4, 177.4], "r²SCAN": {"moments_and_shares": "within VASP's atomic spheres", "nearest_atoms_of_the_replaced_atom_Å": {"O": [1.9, 1.9, 1.9, 2.07, 2.07, 2.07]}, "by_charge": {"+2": {"is_settled": false, "nearest_atoms_Å": {"O": [1.87, 1.89, 1.89, 1.92, 1.96, 2.0]}, "guest_off_its_site_Å": 0.17, "largest_move_of_a_host_atom_Å": 1.63, "the_cell's_moment_μB": 0, "highest_filled_orbital": {"eV": 0.01, "percent_on_the_guest": 0}, "lowest_empty_orbital": {"eV": 3.06, "percent_on_the_guest": 0}}, "0": {"nearest_atoms_Å": {"O": [1.89, 1.89, 1.9, 1.96, 1.97, 1.97]}, "guest_off_its_site_Å": 0.08, "largest_move_of_a_host_atom_Å": 0.13, "the_cell's_moment_μB": 0, "highest_filled_orbital": {"eV": -0.26, "percent_on_the_guest": 0}, "lowest_empty_orbital": {"eV": 3.08, "percent_on_the_guest": 0}}, "-2": {"is_settled": false, "nearest_atoms_Å": {"O": [2.06, 2.14, 2.18, 2.2, 2.24, 2.42]}, "guest_off_its_site_Å": 0.09, "largest_move_of_a_host_atom_Å": 0.63, "the_cell's_moment_μB": 0, "highest_filled_orbital": {"eV": 1.82, "percent_on_the_guest": 35}, "lowest_empty_orbital": {"percent_on_the_guest": 0}}}}, "HSE06": {"moments_and_shares": "Hirshfeld's and Voronoi's, in our DFT code", "nearest_atoms_of_the_replaced_atom_Å": {"O": [1.88, 1.88, 1.89, 2.09, 2.09, 2.09]}, "by_charge": {"+2": {"is_settled": false, "nearest_atoms_Å": {"O": [1.86, 1.89, 1.89, 1.91, 1.98, 2.02]}, "guest_off_its_site_Å": 0.19, "largest_move_of_a_host_atom_Å": 1.63, "the_cell's_moment_μB": 0, "highest_filled_orbital": {"eV": -0.06, "percent_on_the_guest": 0}, "lowest_empty_orbital": {"eV": 4.03, "percent_on_the_guest": 0}}, "0": {"is_settled": false, "nearest_atoms_Å": {"O": [1.88, 1.88, 1.9, 1.99, 1.99, 1.99]}, "guest_off_its_site_Å": 0.09, "largest_move_of_a_host_atom_Å": 0.11, "the_cell's_moment_μB": 0, "highest_filled_orbital": {"eV": -0.28, "percent_on_the_guest": 0}, "lowest_empty_orbital": {"eV": 4.08, "percent_on_the_guest": 0}}, "-2": {"is_settled": false, "nearest_atoms_Å": {"O": [1.91, 1.97, 2.04, 2.51, 2.56, 2.56]}, "guest_off_its_site_Å": 0.33, "largest_move_of_a_host_atom_Å": 0.61, "the_cell's_moment_μB": 0, "highest_filled_orbital": {"eV": 1.66, "percent_on_the_guest": 37}, "lowest_empty_orbital": {"eV": 4.11, "percent_on_the_guest": 0}}}}, "DD-RSH-CAM": {"moments_and_shares": "Hirshfeld's and Voronoi's, in our DFT code", "nearest_atoms_of_the_replaced_atom_Å": {"O": [1.88, 1.88, 1.88, 2.09, 2.09, 2.1]}, "by_charge": {"+2": {"is_settled": false, "nearest_atoms_Å": {"O": [1.85, 1.88, 1.89, 1.9, 1.99, 2.02]}, "guest_off_its_site_Å": 0.19, "largest_move_of_a_host_atom_Å": 1.64, "the_cell's_moment_μB": 0, "highest_filled_orbital": {"eV": -0.08, "percent_on_the_guest": 0}, "lowest_empty_orbital": {"eV": 4.67, "percent_on_the_guest": 0}}, "0": {"is_settled": false, "nearest_atoms_Å": {"O": [1.87, 1.87, 1.88, 1.99, 1.99, 2.0]}, "guest_off_its_site_Å": 0.09, "largest_move_of_a_host_atom_Å": 0.1, "the_cell's_moment_μB": 0, "highest_filled_orbital": {"eV": -0.26, "percent_on_the_guest": 0}, "lowest_empty_orbital": {"eV": 4.75, "percent_on_the_guest": 0}}, "-2": {"is_settled": false, "nearest_atoms_Å": {"O": [1.87, 1.93, 2.01, 2.6, 2.62, 2.62]}, "guest_off_its_site_Å": 0.41, "largest_move_of_a_host_atom_Å": 0.62, "the_cell's_moment_μB": 0, "highest_filled_orbital": {"eV": 1.66, "percent_on_the_guest": 41}, "lowest_empty_orbital": {"eV": 4.76, "percent_on_the_guest": 0}}}}}, "structure": {"host": {"relaxed_in": "r²SCAN", "relaxed_by": "our DFT code", "cell": {"a": 5.734, "c": 14.243}, "sites": [["Pb", "3a", 0, 0, 0], ["Pb", "3a", 0, 0, 0.4975], ["Zr", "3a", 0, 0, 0.7297], ["Ti", "3a", 0, 0, 0.2297], ["O", "9b", 0.1667, 0.8333, 0.2936], ["O", "9b", 0.1768, 0.8232, 0.7988]], "starting_structure": "a calculated one from the Materials Project"}, "defect_in_r²SCAN": {"supercell_vectors_Å": [[5.734, -6.621, -4.748], [-2.867, 8.276, -4.748], [5.734, 6.621, 4.748]], "the_16_nearest_atoms_from_the_guest_by_charge_Å": {"+2, not settled": [["O", 1.37, -0.75, 1.02], ["O", -1.31, 0.86, -1.06], ["O", -0.05, -1.46, -1.2], ["O", -1.38, -0.78, 1.07], ["O", 1.35, 0.8, -1.17], ["O", -0.07, 1.7, 1.07], ["O", 0.8, 1.72, 2.28], ["Pb", 2.83, -1.43, -0.82], ["Pb", -2.77, -1.55, -0.87], ["Pb", 0.15, 0.15, -3.29], ["Pb", 0.16, -3.16, 1.53], ["Pb", -2.96, 1.67, 1.6], ["Pb", 3.04, 1.78, 1.34], ["Pb", 0.2, 3.63, -0.97], ["Pb", -0.03, -0.03, 3.87], ["Zr", -2.73, 1.76, -2.17]], "0": [["O", 1.43, -0.76, 0.99], ["O", -0.07, 1.61, 0.99], ["O", -1.38, -0.86, 1.0], ["O", -1.36, 0.71, -1.23], ["O", 1.29, 0.8, -1.25], ["O", 0.02, -1.53, -1.24], ["Pb", 0.03, -0.01, -3.27], ["Pb", -2.78, -1.71, -0.88], ["Pb", 2.88, -1.59, -0.85], ["Pb", 0.0, 3.31, -0.85], ["Pb", -2.8, 1.64, 1.53], ["Pb", 2.86, 1.64, 1.53], ["Pb", 0.01, -3.3, 1.53], ["Pb", 0.02, 0.09, 3.87], ["Zr", -2.84, 1.64, -2.28], ["Zr", 2.86, 1.66, -2.29]], "-2, not settled": [["O", -0.04, -1.52, -1.39], ["O", 1.53, -1.14, 0.96], ["O", -1.53, -1.21, 0.96], ["O", 1.14, 1.07, -1.55], ["O", -1.65, 0.63, -1.38], ["O", -0.54, 2.12, 1.03], ["Pb", -0.13, 0.11, -3.29], ["Pb", -2.74, -1.54, -1.0], ["Pb", 0.01, -3.08, 1.42], ["Pb", -0.13, 3.32, -0.9], ["Pb", 2.94, -1.55, -0.94], ["Pb", -2.81, 1.79, 1.45], ["Pb", 2.94, 1.77, 1.5], ["Pb", -0.09, 0.06, 3.81], ["Zr", 0.0, -3.28, -2.35], ["Zr", 2.83, -1.61, 2.44]]}}}, "notes": {"on all the methods": ["Charges from +2 to −2 were calculated, in a supercell of 60 atoms whose images lie 10.0 Å apart. There, at one mean-value k-point, away from Γ, VASP relaxed 72 defect structures with PBEsol, and then, with r²SCAN, the best at each charge that the defect held. A relaxation stops, often at its first step in the second functional, once it is predicted to gain under 4 meV more in the first or 8 meV in the second (16 after its first step), and that gain is counted. One that runs out of steps may have up to 50 meV left. The size correction (after Kumagai and Oba) uses a static permittivity of 30 to 177 by axis. Of the structures in PBEsol, 28 began from random distortions, at charges of +2, 0 and −2, and 19 of these came to no usable end. Where PBEsol left other forms near the best there, the lowest few were relaxed in r²SCAN too. Next, three in PBEsol began from the best structure of a nearby charge. Last, at +2, 13 in PBEsol began with two of the host's O atoms joined, which led to a lower state at a charge of +2. That stage, with its finds carried to nearby charges, lowered the first supercell's own state by 0.47 eV at +2.", "An electron that might trap itself beside it wasn't sought.", "This Ge has no valence electron left to give once the defect's charge is 0, so at +2 the further holes are on the host's atoms.", "Only the nearest neighbours are listed, so longer bonds may be left out.", "Every value leaves out spin–orbit coupling, which in r²SCAN narrows the host's gap by 0.03 eV (1%).", "The host was relaxed with its symmetry kept. On a coarser k-mesh that both codes took, VASP's gap with the supercell's PAW files differs from our DFT code's in HSE06 by −0.056 eV (−1.4%), and in DD-RSH-CAM by +0.013 eV (+0.3%). The conduction-band bottom is set by our DFT code's gap, so depths below it from VASP's cells would change by as much against VASP's own.", "DD-RSH-CAM's share of exact exchange comes from the electronic permittivity in r²SCAN, and wasn't made self-consistent. Fitted to the screening in the random-phase approximation on r²SCAN's bands, its inverse range is 1.40 Å⁻¹.", "The search can still miss a lower structure. In 91 settled defects of a random sample, twelve further random starting structures at each charge that they held lowered the least energy at some Fermi level by over 0.1 eV in 11, in r²SCAN's first supercell. The median of those falls was 0.4 eV (17% of the gap), and the largest 1.9 eV. Counting unstable charges too, 27 of 424 states fell by over 0.1 eV. This record's values include no such further random structures.", "At a charge of +2, the search's last stage replaced its earlier state, for a gain of under 0.5 eV. That earlier state could still be the lower in a larger supercell or a hybrid.", "To scale any error here, 0.1 eV is 2.6% of this crystal's gap in HSE06. The tests and other runs of ours that the methods' notes cite mostly used earlier builds of the programs."], "on r²SCAN": ["Aligned by the mean electrostatic potential, HSE06's valence-band top lies 0.43 eV below r²SCAN's, and its conduction-band bottom 0.46 eV above r²SCAN's, whose gap is 2.99 eV with the supercell's settings. Unless it is said below, a deep level stays put while those edges move, so its depth changes by that edge's shift.", "With r²SCAN, VASP also relaxed the states that are stable or nearly so in a larger supercell, of 130 atoms whose images lie 12.8 Å apart, and corrected them likewise. That changed their energies by +0.02 eV at +2, 0.00 eV at +1 with the hole trapped, +0.01 eV at 0 and −0.08 eV at −2. The results include those changes, while the structures are the first cell's. Any other charge takes the change of the nearest one that was repeated without a trapped carrier. Counting from the valence-band top, the first cell alone gave (+2/0) at 0.10 eV; (0/−2) unsettled at 3.81 eV. Not all of that is settled.", "At a charge of 0, it has 6 O at 1.89 to 1.97 Å, where Ti had 6 O at 1.89 to 2.09 Å. At a charge of +2, it has 6 O at 1.87 to 2.00 Å, where Ti had 6 O at 1.89 to 2.09 Å, and one O atom has moved 1.6 Å towards the defect's site, and two O have formed a bond of 1.49 Å. At a charge of −2, it has 6 O at 2.06 to 2.42 Å, where Ti had 6 O at 1.89 to 2.09 Å.", "These energies put the crystal 31 meV per atom above its competing phases of other formulas, so it is taken as level with them, which narrows the chemical potentials' range or fixes them.", "These further numbers aren't settled. The distortion that traps the hole costs 0.59 eV, so that its light would peak at 3.22 eV. With a calculated band mass of 0.67 free-electron masses, a hydrogen-like model would bind the hole at a charge of −1 by under 0.01 eV.", "At a charge of +2, but for the move of the valence-band top to HSE06's, holes are bound hardly more deeply than in the perfect crystal, if at all, and may lie on the host. So that charge isn't counted. At a charge of −2, but for the move of the conduction-band bottom to HSE06's, electrons are bound hardly more deeply than in the perfect crystal, if at all, and may lie on the host. So that charge isn't counted. Whether a charge more positive than 0 is stable isn't known, since that turns on an energy that this method can't give. Whether a charge more negative than 0 is stable isn't known, since that turns on an energy that this method can't give.", "These numbers aren't settled, and are only for information. With the Fermi level at the valence-band top, the formation energy came out at 0.23 eV at a charge of +2, 0.34 eV at +1 and 7.95 eV at −2. Counted from the valence-band top, the runs put the level (+2/0) at 0.09 eV and the level (0/−2) at 3.77 eV.", "O₂ is taken as no richer than at 1000 K and 1 bar, and all else is at 0 K.", "In such a compound of Pb and Ti, HSE06's gap may be too wide as well as too narrow, and the levels' depths err with it. The edges' error also passes into the formation energies of charged states, and of those with a shallow or localised carrier.", "The chemical potentials rest on energies at 0 K in r²SCAN, by our DFT code, of the elements, the host and any competing phases, each relaxed within its symmetry and searched for lower magnetic states in small cells. Those phases were picked from lists of known and predicted crystals by earlier calculations and learned potentials' estimates, so one may have been missed. Unmeasured cells that seem to be only the host with a little of the guest weren't counted.", "The formation energy depends only on the difference between the two chemical potentials, and other pairs may give the same.", "Between the charges +2 and 0 this Ge's Bader charge changes by only 0.02 e, so the carriers that make that difference probably lie mostly on the host's atoms."], "on HSE06": ["Our DFT code then relaxed the perfect cell and five of the defect's structures in HSE06, on the same lattice. The perfect cell's atoms moved by up to 0.04 Å, which gained 0.07 eV, and the defect's structures were given the same moves beforehand. The valence-band top and the gap of 3.92 eV are HSE06's by our DFT code for the crystal's own cell, whose atoms were relaxed likewise, but on a k-mesh and with its symmetry kept. That widened the gap by 0.04 eV.", "The study in r²SCAN has these doubts. At a charge of +2, but for the move of the valence-band top to HSE06's, holes are bound hardly more deeply than in the perfect crystal, if at all, and may lie on the host. So that charge isn't counted. At a charge of −2, but for the move of the conduction-band bottom to HSE06's, electrons are bound hardly more deeply than in the perfect crystal, if at all, and may lie on the host. So that charge isn't counted. Whether a charge more positive than 0 is stable isn't known, since that turns on an energy that this method can't give. Whether a charge more negative than 0 is stable isn't known, since that turns on an energy that this method can't give. The hybrid started only from its structures and what those became in the other hybrid, so a level beside a charge of +2 and −2 isn't settled here either.", "At a charge of +2, some of the holes are in a bond between the host's own O atoms. In HSE06 the lowest such bond that we found in the perfect crystal, calculated likewise, has its own level (+2/0) 0.20 eV above the valence-band top. The defect's state in HSE06 lies only 0.07 eV lower than it would with such holes in such bonds far away, so they are taken as the host's, and that method counts no charge from +2 up. Whether a charge more positive than 0 is stable isn't known.", "At each structure's end our DFT code searched for a lower electronic state, with the net spin free. The atoms were held in that search, so it can miss a state that is lower only once they have moved. For the states that count it found none more than 0.03 eV lower.", "At a charge of +1 the defect was also relaxed from the structure and spin that it has in DD-RSH-CAM, which gave the state that counts, whose gain on relaxing is from there.", "With r²SCAN, VASP also relaxed the states that are stable or nearly so in a larger supercell, of 130 atoms whose images lie 12.8 Å apart, and corrected them likewise. That changed their energies by +0.02 eV at +2, 0.00 eV at +1, +0.01 eV at 0 and −0.08 eV at −2. HSE06 wasn't run in that cell, and its energies at those charges are given the same changes. Any other charge takes the change of the nearest one that was repeated without a trapped carrier. Where its own hole is spread and not trapped, that state takes the change of the one without it.", "As the Fermi level rises through the gap, the defect's charge seems to go from +2 to 0, then −2. (+2/0) isn't settled, and came out 0.24 eV above the valence-band top and 3.68 eV below the conduction-band bottom. It takes more than one electron at once (negative U), and there the charge +1 lies 0.33 eV higher. (0/−2) isn't settled: at a charge of −1, its hole might trap itself in so polar a crystal, and no distortion that would trap it was calculated. Whatever that state's energy, the charges 0 and −2 cross 3.64 eV above the valence-band top and 0.28 eV below the conduction-band bottom. The charge of 0 may not be stable at all, since the state at a charge of −1 may lie lower.", "Counting from the valence-band top, the study from r²SCAN's energies, in HSE06's gap of 3.88 eV on r²SCAN's structure, has (+2/0) at 0.09 eV; (0/−2) unsettled at 3.77 eV. Not all of that study's levels are settled.", "At a charge of 0, it has 6 O at 1.88 to 1.99 Å, where Ti had 6 O at 1.87 to 2.11 Å. At a charge of +2, it has 6 O at 1.86 to 2.02 Å, where Ti had 6 O at 1.87 to 2.11 Å, and one O atom has moved 1.6 Å towards the defect's site, and two O have formed a bond of 1.45 Å. At a charge of −2, it has 3 O at 1.91 to 2.04 Å, where Ti had 6 O at 1.87 to 2.11 Å (of which 3 O are now 2.51 to 2.56 Å away), and lies 0.3 Å off the site.", "The defect's own relaxation in HSE06 gained 0.07 eV at +2, 0.02 eV at +1, 0.03 eV at 0 and 0.20 eV at −2.", "The following capture's numbers are only for information, and aren't settled, since one of its two states isn't counted as stable. At a charge of +2 the defect can capture an electron from the conduction-band bottom, which frees 3.36 eV. An atom moves by 1.5 Å or more, even to the nearest copy of the final structure. Any error in HSE06's gap passes into these energies. So this capture's relaxation may include a step from one well to another, which one pair of parabolas doesn't describe, and no phonon energy, Huang–Rhys factor, barrier or width is given. This capture is at the level (+2/+1), 0.56 eV above the valence-band top and 3.36 eV below the conduction-band bottom. That isn't among the levels above, since the state at a charge of +1 misses being stable by 0.33 eV where it comes nearest. In that state, with one unpaired electron and 73% of the atoms' spin on one O, it has 6 O at 1.88 to 1.95 Å, where Ti had 6 O at 1.87 to 2.11 Å.", "That near the valence-band top, and at so high a charge, (+2/0) may not lie in the gap at all, given the error of the correction for the cell's size.", "In such a compound of Pb and Ti, HSE06's gap may be too wide as well as too narrow, and the levels' depths err with it."], "on DD-RSH-CAM": ["Our DFT code then relaxed the perfect cell and four of the defect's structures in DD-RSH-CAM, on the same lattice. The perfect cell's atoms moved by up to 0.06 Å, which gained 0.17 eV, and the defect's structures were given the same moves beforehand. The valence-band top and the gap of 4.42 eV are DD-RSH-CAM's by our DFT code for the crystal's own cell, whose atoms were relaxed likewise, but on a k-mesh and with its symmetry kept. That widened the gap by 0.05 eV. DD-RSH-CAM's share of exact exchange falls from 100% at short range to 16% at long range, which is the inverse of the crystal's electronic permittivity, and is half way between at 0.3 Å. Where a band edge is made of d levels whose shell isn't full, DD-RSH-CAM's gap can be far too wide: by 1 to 3 eV in the monoxides from MnO to NiO (Liu et al., 2020, J. Phys.: Condens. Matter 32, 015502). In our tests it is 0.7 eV too wide in TiO₂, whose shell is empty, and in LiCoO₂, whose cobalt has no moment, it is 6.5 eV where HSE06 gives 4.2.", "The study in r²SCAN has these doubts. At a charge of +2, but for the move of the valence-band top to HSE06's, holes are bound hardly more deeply than in the perfect crystal, if at all, and may lie on the host. So that charge isn't counted. At a charge of −2, but for the move of the conduction-band bottom to HSE06's, electrons are bound hardly more deeply than in the perfect crystal, if at all, and may lie on the host. So that charge isn't counted. Whether a charge more positive than 0 is stable isn't known, since that turns on an energy that this method can't give. Whether a charge more negative than 0 is stable isn't known, since that turns on an energy that this method can't give. The hybrid started only from its structures, so a level beside a charge of +2 and −2 isn't settled here either.", "At a charge of +2, some of the holes are in a bond between the host's own O atoms. In DD-RSH-CAM the lowest such bond that we found in the perfect crystal, calculated likewise, has its own level (+2/0) 0.51 eV above the valence-band top. The defect's state in DD-RSH-CAM lies only 0.09 eV lower than it would with such holes in such bonds far away, so they are taken as the host's, and that method counts no charge from +2 up. Whether a charge more positive than 0 is stable isn't known.", "At each structure's end our DFT code searched for a lower electronic state, with the net spin free. The atoms were held in that search, so it can miss a state that is lower only once they have moved. For the states that count it found none more than 0.03 eV lower.", "With r²SCAN, VASP also relaxed the states that are stable or nearly so in a larger supercell, of 130 atoms whose images lie 12.8 Å apart, and corrected them likewise. That changed their energies by +0.02 eV at +2, 0.00 eV at +1, +0.01 eV at 0 and −0.08 eV at −2. DD-RSH-CAM wasn't run in that cell, and its energies at those charges are given the same changes. Any other charge takes the change of the nearest one that was repeated without a trapped carrier. Where its own hole is spread and not trapped, that state takes the change of the one without it.", "As the Fermi level rises through the gap, the defect's charge seems to go from +2 to 0, then −2. (+2/0) isn't settled, and came out 0.55 eV above the valence-band top and 3.86 eV below the conduction-band bottom. It takes more than one electron at once (negative U), and there the charge +1 lies 0.10 eV higher. (0/−2) isn't settled: at a charge of −1, its hole might trap itself in so polar a crystal, and no distortion that would trap it was calculated. Whatever that state's energy, the charges 0 and −2 cross 3.86 eV above the valence-band top and 0.56 eV below the conduction-band bottom. The charge of 0 may not be stable at all, since the state at a charge of −1 may lie lower.", "Counting from the valence-band top, the study from r²SCAN's energies, in HSE06's gap of 3.9 eV, has (+2/0) at 0.09 eV; (0/−2) unsettled at 3.77 eV. That puts (+2/0) 3.79 eV below HSE06's conduction-band bottom. Not all of that study's levels are settled.", "At a charge of 0, it has 6 O at 1.87 to 2.00 Å, where Ti had 6 O at 1.86 to 2.11 Å. At a charge of +2, it has 6 O at 1.85 to 2.02 Å, where Ti had 6 O at 1.86 to 2.11 Å, and one O atom has moved 1.6 Å towards the defect's site, and two O have formed a bond of 1.43 Å. At a charge of −2, it has 3 O at 1.87 to 2.01 Å, where Ti had 6 O at 1.86 to 2.11 Å (of which 3 O are now 2.62 Å away), and lies 0.4 Å off the site.", "The defect's own relaxation in DD-RSH-CAM gained 0.15 eV at +2, 0.26 eV at +1, 0.07 eV at 0 and 0.47 eV at −2.", "The following capture's numbers are only for information, and aren't settled, since one of its two states isn't counted as stable. At a charge of +2 the defect can capture an electron from the conduction-band bottom, which frees 3.76 eV. The atoms then rearrange, by 11.9 amu^½ Å in mass-weighted distance, and give 3.32 eV to phonons, so the emission peaks at 0.44 eV. Of that relaxation, 0.03 eV is the correction for the cell's size, mostly for the ions' polarisation beyond it. The motion and its forces are only those within the cell. An atom moves by 1.5 Å or more, even to the nearest copy of the final structure. Any error in DD-RSH-CAM's gap passes into these energies. So this capture's relaxation may include a step from one well to another, which one pair of parabolas doesn't describe, and no phonon energy, Huang–Rhys factor, barrier or width is given. This capture is at the level (+2/+1), 0.66 eV above the valence-band top and 3.76 eV below the conduction-band bottom. That isn't among the levels above, since the state at a charge of +1 misses being stable by 0.10 eV where it comes nearest. In that state, with one unpaired electron and 82% of the atoms' spin on one O, it has 6 O at 1.87 to 1.96 Å, where Ti had 6 O at 1.86 to 2.11 Å, and lies 0.3 Å off the site."]}, "run_times": ["HSE06 single point, with a search for lower states, in our DFT code, 2 runs (60 atoms): 232 to 1,683 s each on 8 vCPUs (AMD EPYC).", "HSE06 relaxation, with a search for lower states, in our DFT code, 8 runs (60 atoms): 218 to 1,241 s each on 8 vCPUs (AMD EPYC, Intel Xeon).", "HSE06 band edges of the host in our DFT code (10 atoms): 26 s on 16 vCPUs (AMD EPYC).", "HSE06 relaxation of the host's own cell in our DFT code (10 atoms): 149 s on 8 vCPUs (Intel Xeon).", "HSE06 band edges of the host in our DFT code (10 atoms): 80 s on 8 vCPUs (Intel Xeon).", "DD-RSH-CAM single point, with a search for lower states, in our DFT code, 2 runs (60 atoms): 562 to 3,652 s each on 8 vCPUs (AMD EPYC, Intel Xeon).", "DD-RSH-CAM relaxation, with a search for lower states, in our DFT code, 7 runs (60 atoms): 348 to 3,303 s each on 8 vCPUs (AMD EPYC, Intel Xeon).", "DD-RSH-CAM band edges of the host in our DFT code (10 atoms): 46 s on 16 vCPUs (AMD EPYC).", "DD-RSH-CAM relaxation of the host's own cell in our DFT code (10 atoms): 126 s on 8 vCPUs (AMD EPYC).", "DD-RSH-CAM band edges of the host in our DFT code (10 atoms): 94 s on 8 vCPUs (AMD EPYC).", "HSE06 single point of a reference in our DFT code, 2 runs (2 atoms): 20 to 37 s each on 8 vCPUs (AMD EPYC).", "r²SCAN single point, with a search for lower states, in our DFT code, 4 runs (60 atoms): 37 to 73 s each on 8 vCPUs (AMD EPYC, Intel Xeon).", "r²SCAN single point of a reference in our DFT code, 2 runs (2 atoms): 4 to 6 s each on 8 vCPUs (AMD EPYC)."]}